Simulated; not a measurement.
{"property": "formation energy and charge levels of a defect in a 2D semiconductor or insulator", "host": "monolayer WS₂ (2H)", "formula": "WS2", "defect": "Ti on a site of W beside an adatom of H", "symbol": "Ti_W–H_ad", "series": ["Atoms on a site of W, beside an adatom of H, in monolayer WS₂, with what is put in changing", "Monolayers with Ti on the site of a cation beside H as an adatom, with the host changing"], "method": "Plane-wave PAW DFT in our DFT code, on a free-standing monolayer that repeats only in its plane, with no symmetry and no vibrations. r²SCAN+rVV10 made 101 rough relaxations in a cell of 48 sites at one k-point, from different sites, remade bonds, random moves and net spins, and from the lowest neutral shapes among 120 relaxations in the learned potential PET-MAD and in another. r²SCAN+rVV10 relaxed the lowest few at each charge in the main cell of 108 sites at Γ, and HSE06, which has no dispersion here, relaxed the lowest few of those, and each charge's shape at the next. r²SCAN+rVV10 also tried HSE06's lowest. rev-vdW-DF2 relaxed only r²SCAN+rVV10's lowest, or failing that HSE06's. Each of these three functionals has its own lattice, which is held. Forces were brought under 0.025 eV/Å. The charges from −2 to +2 were tried. The screened hybrid is a single point on HSE06's structure. It is r²SCAN with a share of exact exchange that follows the sheet's calculated screening, from 7% at short range to 100% at long range. Spin–orbit coupling is only in the values that name it, which are single points with any moment along the normal. Each listed charge's lowest state in the main cell was tested by our DFT code's search for lower electronic states. A charged cell is corrected to a lone defect by our own form of the dielectric-slab correction (after Komsa and others, Phys. Rev. X 4, 031044), with r²SCAN+rVV10's static polarisabilities and the far atoms' potentials. The large cell has 243 sites.", "lab_check_and_known_error": "This kind missed its lab check for levels, sites and ionisation energies, and passed it for the type of doping. The levels were measured by tunnelling in Mo and W dichalcogenides on substrates, while these sheets are free, and are themselves uncertain by 0.1 to 0.35 eV. With spin–orbit shifts added, HSE06's one-electron levels missed 21 measured depths by 0.30 eV on average (14% of the gap, against a mark of 10%), mostly by being shallower, and ordered 87% of clearly different pairs rightly. Its charge transition levels missed 12 by 0.29 eV (15%), the screened hybrid's by 0.27 (14%), and both ordered only 55% rightly. HSE06 had the measured type of doping in 24 of 26 cases, and the site, shape or spin in 10 of 14, some of them measured on thicker crystals, and two hosts' ionisation energies missed by 3% on average. Before doubtful measurements were set aside those were 25 of 29, 10 of 15 and, for three hosts, 6%. No formation energy was checked against a measurement. In r²SCAN+rVV10, and mostly in Mo and W dichalcogenides, a cell about twice as large moved formation energies and levels by 0.02 eV on average (under 1% of the mean energy or gap), though a shallow carrier's can move by 0.2. In that functional VASP repeated 49 formation energies to 0.02 eV on average (0.7% of their mean size), and 99 levels to under 0.01 eV (0.3% of the gap). In 59 cases from across this kind, a search with three times the starts found an HSE06 state that was over 0.1 eV lower (4% of a typical gap) at 10 of 195 charges, by up to 0.85 eV, though at none in a Mo or W dichalcogenide.", "definitions": "A defect counts as named while its guests stay near their sites and no other atom leaves its own by most of a bond. Other defects of the same atoms, such as swaps, weren't searched in full. Charge transition levels are thermodynamic, between the lowest shapes and spins found at each charge, and include the weakly screened energy of charging a sheet in vacuum. Of the band gaps, only the screened hybrid's and G₀W₀'s have that energy too, so a level just beyond another method's edge (a negative depth) can be inside a free sheet's gap. The screened hybrid's depths can be a few tenths of an eV too large, as its gap is mostly wider than G₀W₀'s and lacks spin–orbit coupling. A substrate or a dielectric would narrow the gap, and make donors and acceptors shallower. A carrier spreads over the cell if its mean weight on the outer half of the atoms is over 60% of that on all. A charge that is only such a carrier isn't counted, and a method that doesn't hold a charge has no value for its levels. A defect that is positive at mid-gap acts as a donor, and one that is negative as an acceptor, while a neutral one may still be a deep trap. There two charges are given where a level lies within 0.1 eV, and a neutral defect's spread carrier counts as given up. The screening length is 2π times the in-plane polarisability. One-electron levels are Kohn–Sham eigenvalues above that method's valence band, aligned by the far atoms with no charge correction. They're among the ten bands on either side of the last filled one, less those that spread over the cell. Without spin or spin–orbit coupling each holds two electrons. HSE06's solid reservoirs have r²SCAN+rVV10's cells, which are scaled to its own minimum unless they hold layers, chains or molecules. In a limit that is rich in one of the host's elements, the monolayer sets the other's, and no further compound is considered. A method in which the monolayer is unstable against its elements has no such limits. Heights count from the bent sheet, and nearest atoms are in Å from the defect's middle, with z along the normal. Moments are Hirshfeld's. A small v is a vacancy.", "notes": ["In HSE06 and r²SCAN+rVV10 neutral Ti_W–H_ad is metastable, since the same atoms are lower as another defect, which is described at the end. No barrier between them was calculated, and no other neutral value is of that form.", "Ti_W–H_ad(+1) has another spin within 0.05 eV in HSE06, so its spin is undecided.", "In HSE06 the level to the charge +2 lies well inside the valence band, and isn't listed.", "In r²SCAN+rVV10 the level to the charge -2 lies well inside the conduction band, and isn't listed."], "host_values": {"lattice_constants_Å": {"HSE06": [3.159], "r²SCAN+rVV10": [3.17], "rev-vdW-DF2": [3.173]}, "bonds_in_HSE06_Å": {"W–S": [2.4]}, "band_gap_eV": {"HSE06": 2.36, "screened hybrid": 2.93, "r²SCAN+rVV10": 1.97, "rev-vdW-DF2": 1.86, "r²SCAN+rVV10 with spin–orbit coupling": 1.71, "G₀W₀ from r²SCAN, on HSE06's structure": 2.7}, "valence_band_from_the_vacuum_eV": {"HSE06": -6.11, "screened hybrid": -6.43, "r²SCAN+rVV10": -5.95, "rev-vdW-DF2": -5.93, "r²SCAN+rVV10 with spin–orbit coupling": -5.72}, "static_screening_length_in_r²SCAN+rVV10_Å": 37.7, "formation_energy_eV_per_formula_unit": {"HSE06": -2.74, "r²SCAN+rVV10": -2.55, "rev-vdW-DF2": -2.49}}, "formation_energy_when_neutral_eV": {"caution": "Some of these results are doubtful; see the notes after them.", "from hcp Ti, H₂ gas and bcc W": {"HSE06": -0.04, "r²SCAN+rVV10": -0.2, "rev-vdW-DF2": 0.03, "r²SCAN+rVV10 in the large cell": -0.22}, "on the two limits": "They are lower bounds, since a guest's own compounds with the host's elements may form first, which can raise them by several eV.", "W-rich, with Ti from hcp Ti and H from H₂ gas": {"HSE06": -0.04, "r²SCAN+rVV10": -0.2, "rev-vdW-DF2": 0.03}, "S-rich, with Ti from hcp Ti and H from H₂ gas": {"HSE06": -2.78, "r²SCAN+rVV10": -2.75, "rev-vdW-DF2": -2.46}, "notes_on_the_results": {"caution": ["At the charge 0 the same atoms were 0.3 eV lower as another defect, in HSE06, which isn't counted."]}}, "energy_to_part_it_into_its_two_neutral_defects_eV": {"HSE06": 1.71, "r²SCAN+rVV10": 1.6, "rev-vdW-DF2": 1.55}, "charge_with_the_Fermi_level_at_mid_gap": {"HSE06": "-1", "screened hybrid": "-1", "r²SCAN+rVV10": "-1", "rev-vdW-DF2": "-1"}, "charges_stable_within_the_gap": {"HSE06": [0, -1], "screened hybrid": [1, 0, -1]}, "charge_transition_levels": [{"transition": "(+1/0)", "caution": "Some of these results are doubtful; see the notes after them.", "from_the_vacuum_eV": {"HSE06": -6.19, "screened hybrid": -6.2, "r²SCAN+rVV10": -6.13, "rev-vdW-DF2": -6.16, "r²SCAN+rVV10 with spin–orbit coupling": -6.01, "r²SCAN+rVV10 in the large cell": -6.15}, "above_the_valence_band_eV": {"HSE06": -0.08, "screened hybrid": 0.24, "r²SCAN+rVV10": -0.17, "rev-vdW-DF2": -0.23, "r²SCAN+rVV10 with spin–orbit coupling": -0.29, "r²SCAN+rVV10 in the large cell": -0.2}, "below_the_conduction_band_eV": {"HSE06": 2.44, "screened hybrid": 2.69, "r²SCAN+rVV10": 2.15, "rev-vdW-DF2": 2.09, "r²SCAN+rVV10 with spin–orbit coupling": 2.0, "r²SCAN+rVV10 in the large cell": 2.17}, "notes_on_the_results": {"caution": ["The defect overlaps its images, so this value depends on the cell's size. In r²SCAN+rVV10 it moves by -0.13 eV from Γ to the zone's boundary. At the charge +1 the same atoms were 0.4 eV lower as another defect, in r²SCAN+rVV10's rough search, which isn't counted. At the charge 0 the same atoms were 0.3 eV lower as another defect, in HSE06, which isn't counted."]}}, {"transition": "(0/-1)", "caution": "Some of these results are doubtful; see the notes after them.", "from_the_vacuum_eV": {"HSE06": -5.25, "screened hybrid": -5.25, "r²SCAN+rVV10": -5.21, "rev-vdW-DF2": -5.28, "r²SCAN+rVV10 with spin–orbit coupling": -5.17, "r²SCAN+rVV10 in the large cell": -5.19}, "above_the_valence_band_eV": {"HSE06": 0.87, "screened hybrid": 1.18, "r²SCAN+rVV10": 0.74, "rev-vdW-DF2": 0.65, "r²SCAN+rVV10 with spin–orbit coupling": 0.55, "r²SCAN+rVV10 in the large cell": 0.76}, "below_the_conduction_band_eV": {"HSE06": 1.5, "screened hybrid": 1.75, "r²SCAN+rVV10": 1.23, "rev-vdW-DF2": 1.22, "r²SCAN+rVV10 with spin–orbit coupling": 1.16, "r²SCAN+rVV10 in the large cell": 1.21}, "notes_on_the_results": {"caution": ["At the charge 0 the same atoms were 0.3 eV lower as another defect, in HSE06, which isn't counted. At the charge -1 the same atoms were 0.4 eV lower as another defect, in r²SCAN+rVV10's rough search, which isn't counted."]}}], "agreement_of_the_methods": "HSE06, r²SCAN+rVV10 and rev-vdW-DF2 disagree on the sign of the formation energy from the elements, and span 0.23 eV, or 115% of the largest. HSE06, screened hybrid, r²SCAN+rVV10 and rev-vdW-DF2 agree on its charge at mid-gap. From the vacuum, the 4 functionals' (+1/0) levels span 0.07 eV, or 3% of HSE06's gap. From the vacuum, the 4 functionals' (0/-1) levels span 0.07 eV, or 3% of HSE06's gap.", "states": [{"charge": 1, "method": "HSE06", "net_spin_μB": 2, "structure": "One Ti lies 0.13 Å sideways from a site of W, with 6 S at 2.38 (×4) and 2.44 (×2) Å and 6 W at 3.08 (×2), 3.21 (×2) and 3.37 (×2) Å. One H lies 1.21 Å beyond the sheet's outer plane of atoms, in line with a site of S along the normal, with 1 S at 1.35 Å. The Ti and the H are 3.52 Å apart.", "largest_moments_μB": ["Ti 0.29", "W 0.24", "W 0.24", "W 0.20", "W 0.20", "S 0.08"], "Bader_charges_e": ["Ti +1.68", "H +0.09"], "one_electron_levels_in_the_gap_eV": {"HSE06": ["0.46: down, empty, 58% on W, 33% on S, 9% on Ti", "0.61: down, empty, 48% on W, 38% on S, 13% on Ti"], "r²SCAN+rVV10 with spin–orbit coupling": ["0.11 (×2): empty"]}, "charge_correction_eV": 0.81, "nearest_atoms": ["Ti 0.94 0.55 0.01", "H -0.94 -0.55 2.78", "S -0.76 -0.44 1.45", "S -0.75 -0.43 -1.43", "S 0.83 2.35 -1.54", "S 2.45 -0.45 -1.54", "S 2.46 -0.45 1.56", "S 0.84 2.36 1.56", "W 4.02 0.49 0.00", "W 2.43 3.24 0.00", "W -0.75 3.27 0.00", "W 2.46 -2.28 0.00", "S -2.36 -3.20 1.59", "S -3.96 -0.44 1.59", "W -2.43 0.49 0.01", "W -0.79 -2.35 0.01", "S 0.85 -3.18 1.56", "S -2.33 2.33 1.56"], "next_states_found": [{"higher_by_eV": {"HSE06": 0.03}, "net_spin_μB": 0, "structure": "One Ti lies 0.13 Å sideways from a site of W, with 6 S at 2.38 (×4) and 2.44 (×2) Å and 6 W at 3.08 (×2), 3.21 (×2) and 3.38 (×2) Å. One H lies 1.21 Å beyond the sheet's outer plane of atoms, in line with a site of S along the normal, with 1 S at 1.35 Å. The Ti and the H are 3.52 Å apart. Its moments are opposed (a broken-symmetry state), so this isn't a true gap between multiplets."}]}, {"charge": 0, "method": "HSE06", "net_spin_μB": 1, "structure": "One Ti lies on a site of W, with 6 S at 2.38 (×2) and 2.41 (×4) Å and 6 W at 3.18 (×4) and 3.26 (×2) Å. One H lies 1.23 Å beyond the sheet's outer plane of atoms, in line with a site of S along the normal, with 1 S at 1.35 Å. The Ti and the H are 3.53 Å apart.", "largest_moments_μB": ["W 0.22", "W 0.22", "Ti 0.21"], "Bader_charges_e": ["Ti +1.68", "H +0.08"], "one_electron_levels_in_the_gap_eV": {"HSE06": ["0.03: up, filled, 49% on W, 40% on S, 11% on Ti", "0.11: down, filled, 60% on W, 32% on S, 7% on Ti", "0.72: down, empty, 48% on W, 37% on S, 14% on Ti"], "r²SCAN+rVV10 with spin–orbit coupling": ["0.10: filled", "0.19: empty"]}, "nearest_atoms": ["Ti 0.93 0.54 -0.01", "H -0.93 -0.54 2.79", "S -0.69 -0.40 1.48", "S -0.69 -0.40 -1.48", "S 2.52 -0.40 -1.54", "S 0.91 2.38 -1.54", "S 0.91 2.38 1.54", "S 2.52 -0.40 1.54", "W -0.69 3.27 0.00", "W 2.49 -2.24 0.01", "W 4.11 0.49 0.00", "W 2.48 3.32 0.00", "S -2.28 -3.15 1.57", "S -3.87 -0.40 1.57", "W -2.32 0.55 0.01", "W -0.69 -2.29 0.01", "S -2.27 2.37 1.57", "S 0.92 -3.15 1.57"], "next_states_found": [{"higher_by_eV": {"HSE06": 0.11}, "net_spin_μB": 1, "structure": "One Ti lies on a site of W, with 1 H at 2.00 Å, 6 S at 2.35, 2.41 (×2), 2.44 (×2) and 2.61 Å and 6 W at 3.15 (×2), 3.18 (×2) and 3.24 (×2) Å. One H lies 1.89 Å along the normal and 0.62 Å sideways from a site of W, with 1 S at 1.41 Å and 1 Ti at 2.00 Å. The Ti and the H are 1.99 Å apart."}]}, {"charge": -1, "method": "HSE06", "net_spin_μB": 0, "structure": "One Ti lies 0.08 Å sideways from a site of W, with 6 S at 2.39 (×5) and 2.42 Å and 6 W at 3.11 (×2), 3.18 (×2) and 3.29 (×2) Å. One H lies 1.20 Å beyond the sheet's outer plane of atoms, leaning from its nearest atom, with 1 S at 1.35 Å. The Ti and the H are 3.54 Å apart.", "Bader_charges_e": ["Ti +1.66", "H +0.05"], "one_electron_levels_in_the_gap_eV": {"HSE06": ["0.19: filled, 63% on W, 30% on S, 6% on Ti", "0.27 (×2): filled, 52% on W, 36% on S, 11% on Ti"], "r²SCAN+rVV10 with spin–orbit coupling": ["0.13 (×2): filled", "0.20 (×2): filled"]}, "charge_correction_eV": 0.75, "nearest_atoms": ["Ti 0.96 0.56 0.01", "H -0.96 -0.56 2.76", "S -0.68 -0.39 1.46", "S -0.68 -0.39 -1.49", "S 2.49 -0.40 -1.55", "S 0.90 2.36 -1.55", "S 0.90 2.37 1.56", "S 2.51 -0.40 1.57", "W 4.07 0.51 0.01", "W 2.48 3.27 0.00", "S -2.29 -3.15 1.57", "S -3.87 -0.40 1.57", "W 2.48 -2.23 0.01", "W -0.70 3.27 0.01", "W -2.33 0.54 0.01", "W -0.70 -2.28 0.01", "S 0.91 -3.15 1.57", "S -2.27 2.36 1.57"], "next_states_found": [{"higher_by_eV": {"HSE06": 0.06}, "net_spin_μB": 0, "structure": "One Ti lies on a site of W, with 1 H at 1.94 Å, 6 S at 2.39 (×3), 2.43 (×2) and 2.61 Å and 6 W at 3.16 (×2) and 3.19 (×4) Å. One H lies 1.83 Å along the normal and 0.55 Å sideways from a site of W, with 1 S at 1.43 Å and 1 Ti at 1.94 Å. The Ti and the H are 1.94 Å apart."}]}], "lowest_neutral_shapes_of_the_search": [{"method": "r²SCAN+rVV10, roughly, in the small cell", "above_the_lowest_eV": 0.0, "net_spin_μB": 1, "structure": "One Ti lies 0.10 Å sideways from a site of W, with 6 S at 2.38 (×2), 2.41 (×2), 2.43 and 2.45 Å and 6 W at 3.09, 3.12, 3.17, 3.23, 3.32 and 3.35 Å. One H lies 1.22 Å beyond the sheet's outer plane of atoms, in line with a site of S along the normal, with 1 S at 1.35 Å. The Ti and the H are 3.54 Å apart."}, {"method": "r²SCAN+rVV10, roughly, in the small cell", "above_the_lowest_eV": 0.13, "net_spin_μB": 1, "structure": "One Ti lies on a site of W, with 1 H at 2.00 Å, 6 S at 2.36, 2.42 (×2), 2.44, 2.46 and 2.62 Å and 6 W at 3.16 (×2), 3.19 (×2) and 3.24 (×2) Å. One H lies 1.89 Å along the normal and 0.62 Å sideways from a site of W, with 1 S at 1.41 Å and 1 Ti at 2.00 Å. The Ti and the H are 2.01 Å apart."}, {"method": "r²SCAN+rVV10, roughly, in the small cell", "above_the_lowest_eV": 0.47, "net_spin_μB": 1, "structure": "One Ti lies 0.05 Å sideways from a site of W, with 6 S at 2.38 (×2), 2.40, 2.42 (×2) and 2.47 Å and 6 W at 3.15 (×2), 3.19 (×2), 3.24 and 3.27 Å. One H lies 0.37 Å beyond the sheet's outer plane of atoms, with 1 S at 1.42 Å and 1 W at 2.05 Å. The Ti and the H are 3.49 Å apart."}, {"method": "r²SCAN+rVV10, roughly, in the small cell", "above_the_lowest_eV": 0.63, "net_spin_μB": 1, "structure": "One Ti lies on a site of W, with 6 S at 2.39 (×2) and 2.43 (×4) Å and 6 W at 3.17 (×2), 3.19 (×2) and 3.23 (×2) Å. One H lies 0.27 Å beyond the sheet's outer plane of atoms, with 1 S at 1.48 Å and 1 W at 1.89 Å. The Ti and the H are 3.64 Å apart."}], "the_same_neutral_atoms_as_another_defect": {"lower_by_eV": {"HSE06": 0.34, "r²SCAN+rVV10": 0.4}, "method": "HSE06", "net_spin_μB": 1, "structure": "One Ti lies on a site of W, with 1 H at 1.88 Å, 6 S at 2.41 (×4) and 2.45 (×2) Å and 6 W at 3.16 (×2), 3.18, 3.21 (×2) and 3.24 Å. One H lies in the sheet's middle plane, in a hollow, with 2 W at 1.83 Å and 1 Ti at 1.88 Å. The Ti and the H are 1.87 Å apart."}, "run_times": ["r²SCAN+rVV10 single point in our DFT code (48 atoms): 13 s on 4 vCPUs (AMD EPYC).", "r²SCAN+rVV10 rough relaxations of the search, up to eight in turn, in our DFT code, 16 runs (49 atoms): 56 to 2,664 s each on 4 vCPUs (AMD EPYC, Intel Xeon).", "relaxations with a learned potential, and not DFT (49 atoms): 7 s on one shared H100.", "relaxations with the learned potential PET-MAD, and not DFT (49 atoms): 143 s on 16 vCPUs (AMD EPYC).", "r²SCAN+rVV10 single point in our DFT code, 5 runs (108 to 109 atoms): 25 to 87 s each on 16 vCPUs (AMD EPYC, Intel Xeon).", "r²SCAN+rVV10 relaxation in our DFT code, 14 runs (109 atoms): 44 to 531 s each on 16 vCPUs (AMD EPYC, Intel Xeon).", "HSE06 single point in our DFT code (108 atoms): 15 s on one H200.", "HSE06 relaxation in our DFT code, 2 runs (109 atoms): 19 to 30 s each on one H100.", "HSE06 relaxation in our DFT code, 7 runs (109 atoms): 11 to 22 s each on one H200.", "r²SCAN+rVV10 search for a lower electronic state in our DFT code, 5 runs (109 atoms): 189 to 621 s each on 16 vCPUs (AMD EPYC, Intel Xeon).", "HSE06 search for a lower electronic state in our DFT code, 4 runs (109 atoms): 36 to 58 s each on one H200.", "HSE06 search for a lower electronic state in our DFT code, 2 runs (109 atoms): 1,133 to 2,607 s each on 32 vCPUs (Intel Xeon).", "screened hybrid single point in our DFT code (108 atoms): 26 s on one H100.", "screened hybrid single point with a search for a lower electronic state in our DFT code (109 atoms): 3,516 s on 32 vCPUs (Intel Xeon).", "rev-vdW-DF2 single point in our DFT code (108 atoms): 22 s on 16 vCPUs (AMD EPYC).", "rev-vdW-DF2 relaxation with a search for a lower electronic state in our DFT code, 4 runs (109 atoms): 66 to 257 s each on 16 vCPUs (AMD EPYC).", "screened hybrid single point with a search for a lower electronic state in our DFT code, 3 runs (109 atoms): 41 to 105 s each on one H200.", "r²SCAN+rVV10 spin–orbit single point in our DFT code (108 atoms): 12 s on one H200.", "r²SCAN+rVV10 spin–orbit single point with a search for a lower electronic state in our DFT code (109 atoms): 95 s on one H100.", "r²SCAN+rVV10 single point in our DFT code (243 atoms): 13 s on one H200.", "r²SCAN+rVV10 relaxation in our DFT code, 3 runs (244 atoms): 14 to 27 s each on one H200.", "r²SCAN+rVV10 spin–orbit single point with a search for a lower electronic state in our DFT code, 2 runs (109 atoms): 16 to 31 s each on one H200."]}